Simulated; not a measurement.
{"material": "AlN with Mg on 4.17% of the cation sites and Zr on 4.17% of the cation sites, stress-free", "series": ["AlN with 2 Mg on cation sites and 2 X on cation sites, in a cell of 48 formula units, stress-free: the element X changes", "Wurtzites with 2 Mg on cation sites and 2 Zr on cation sites, in a cell of 48 formula units, stress-free: the host changes", "AlN with 2 X on cation sites and 2 Zr on cation sites, in a cell of 48 formula units, stress-free: the element X changes", "AlN with n Mg on cation sites and n Zr on cation sites, in a cell of 48 formula units, stress-free: the number n changes"], "method": "Plane-wave PAW DFT in our DFT code, with static nuclei, in a neutral periodic cell of 48 formula units, Al44Mg2Zr2N48. Structures were searched with the learned potential PET-MAD, which also proposed the steps, and relaxed on r²SCAN+rVV10's forces at the k-point (¼, ¼, ¼). Values in r²SCAN, PBEsol and LDA are each relaxed again in that functional, on its own lattice, and HSE06's are single points on the r²SCAN+rVV10 structures. Energies, gaps and charges are taken on four k-points that include Γ, after a search for lower electronic states, which also tries spin in the main method, and in the others if the gap is narrow. A gap is between the last filled and the first empty level there, a defect's included. The smooth cutoff is centred at 570 eV, or 510 eV in HSE06. The cell's size and c/a are free, and it keeps its hexagonal shape. The cations are in one fixed quasi-random arrangement. Coordinations are Hoppe's effective ones, with their weighted bond lengths. The dopants' and vacancies' sites aren't searched again in the reversed state, so it can differ in energy. Uniform reversal is a climbing elastic band on which the columns of atoms along c are held in step. The atoms are otherwise free. A barrier is its top over the starting state. That top wasn't tested for a second unstable direction, so a lower way may lie beside it. The polarisation is half the charge that a reversal moves along c, by Berry phases. Those phases, and the images' and the reversed state's energies, are at (¼, ¼, ¼). The steepest slope is the field along c at which the band's own path would run downhill throughout. Nothing is relaxed in a field, so it only estimates the intrinsic coercive field. Real films switch by nuclei and moving walls, at lower fields. The free path holds no atoms, and its barrier depends on the cell's size. It was searched with PET-MAD, on which its way between the saddles rests. The other methods have only the saddle that is highest in the main one.", "known_errors": ["The checks against measurements give mean differences, for r²SCAN+rVV10 unless another method is named. Our marks were set beforehand. A value's is in brackets, and changes between compositions or stresses have to be within 50% of their size, with 80% going the right way.", "The polarisation, against the remanent one of AlScN, AlBN, AlYN, AlGdN, GaScN and ZnMgO films: 7% off on 15 values (mark 10%); the changes are 37% off; 6 of 6 go the right way. This met our marks.", "The steepest slope of a uniform reversal's energy against its polarisation, in stress-free cells, against alloy films' coercive fields: 4.0 times as large on 9 values (mark 50%). This missed our marks. In clamped AlScN it's 6 times. Films switch by nuclei and moving walls.", "That slope's relative changes, against those of coercive fields: the changes are 39% off; 12 of 14 go the right way. This met our marks.", "Barriers have no measured values. Other dopants weren't checked, nor the effects of vacancies.", "VASP's r²SCAN+rVV10 differs by 1% on 6 barriers (of 228 meV per formula unit on average).", "In undoped crystals, on 24 barriers (of 409 meV per formula unit on average), the differences from the RPA are 3% for r²SCAN+rVV10, 4% for r²SCAN, 8% for PBEsol, 4% for LDA and 2% for HSE06.", "The free path is searched twice, the second time harder, and the lower sound one is kept. ", "Our DFT code warns that the Berry phases' mesh is coarse, but 2×2×4 k-points changed 7 polarisations by 0.2% at most.", "Another quasi-random arrangement of the dopants changed 12 uniform barriers by 4% on average, and 19 meV per formula unit at most."], "starting_state": {"r²SCAN+rVV10": {"a_A": 3.138, "c_A": 4.992, "c_over_a": 1.591, "mean_u": 0.3835, "least_and_most_buckling_of_a_column_A": [0.48, 0.62], "volume_per_cation_site_A3": 21.28, "by_element": {"Al": {"coordination": 4.0, "bond_A": 1.893, "bader_charge_e": 2.5}, "Mg": {"coordination": 4.0, "bond_A": 2.042, "bader_charge_e": 1.69}, "Zr": {"coordination": 4.0, "bond_A": 2.049, "bader_charge_e": 2.31}, "N": {"coordination": 3.9, "bond_A": 1.901, "bader_charge_e": -2.46}}}, "gap_eV": {"r²SCAN+rVV10": 4.15, "HSE06": 5.0}}, "uniform_reversal": {"by the layered hexagonal structure": {"motion": "Each buckled layer flattens, and buckles the other way.", "barrier_meV_per_formula_unit": {"r²SCAN+rVV10": 189.7, "r²SCAN": 198.3, "PBEsol": 158.0, "LDA": 156.4, "HSE06": 186.3}, "polarisation_uC_per_cm2": {"r²SCAN+rVV10": 130.1, "r²SCAN": 129.9, "PBEsol": 128.9, "LDA": 130.8}, "steepest_slope_as_a_field_there_and_back_MV_per_cm": {"r²SCAN+rVV10": [26.5, 26.3], "r²SCAN": [27.2, 27.0], "PBEsol": [22.7, 22.6], "LDA": [22.9, 22.8]}, "reversed_state's_energy_meV_per_formula_unit": {"r²SCAN+rVV10": 2.3, "r²SCAN": 2.2, "PBEsol": 2.3, "LDA": 2.3}, "r²SCAN+rVV10": {"anions'_mean_travel_against_the_cations_A": 1.161, "effective_charge_of_an_anion_over_that_travel_e": -2.97, "images": {"charge_switched_uC_per_cm2": [0.0, 8.4, 20.4, 38.3, 63.3, 95.6, 132.0, 165.5, 197.7, 222.4, 239.8, 251.6, 260.1], "energy_meV_per_formula_unit": [0.0, 15.1, 56.0, 114.8, 168.4, 188.8, 182.8, 189.7, 168.3, 114.1, 56.7, 17.2, 2.3], "largest_force_left_eV_per_A": 0.07}}, "top": {"r²SCAN+rVV10": {"a_A": 3.294, "c_A": 4.29, "c_over_a": 1.302, "mean_u": 0.5295, "least_and_most_buckling_of_a_column_A": [-0.13, -0.1], "volume_per_cation_site_A3": 20.16, "by_element": {"Al": {"coordination": 4.3, "bond_A": 1.93, "bader_charge_e": 2.52}, "Mg": {"coordination": 4.7, "bond_A": 2.07, "bader_charge_e": 1.7}, "Zr": {"coordination": 4.7, "bond_A": 2.085, "bader_charge_e": 2.33}, "N": {"coordination": 4.3, "bond_A": 1.939, "bader_charge_e": -2.48}}}, "gap_eV": {"r²SCAN+rVV10": 3.09, "HSE06": 3.9}}}}, "lowest_free_path_found": {"search": "PET-MAD relaxed 10 paths, towards 1 reversed state. The one that was kept, by its r²SCAN+rVV10 top, began as the route by the layered hexagonal structure, taken by single columns. It has 22 high summits in PET-MAD, of which r²SCAN+rVV10 refined 1.", "barrier_meV_per_formula_unit": {"r²SCAN+rVV10": 85.9, "r²SCAN": 82.2, "PBEsol": 84.2, "LDA": 87.5, "HSE06": 83.0}, "r²SCAN+rVV10": {"barrier_eV_per_cell": 4.12, "barrier_over_the_lowest_uniform_one": 0.45, "columns_at_the_top": {"under a fifth of the way": 7, "on their way": 1, "over four fifths of the way": 16}}, "top": {"r²SCAN+rVV10": {"a_A": 3.147, "c_A": 5.06, "c_over_a": 1.608, "mean_u": 0.5431, "least_and_most_buckling_of_a_column_A": [-0.64, 0.65], "volume_per_cation_site_A3": 21.7, "by_element": {"Al": {"coordination": 3.9, "bond_A": 1.887, "bader_charge_e": 2.5}, "Mg": {"coordination": 3.9, "bond_A": 2.041, "bader_charge_e": 1.7}, "Zr": {"coordination": 4.0, "bond_A": 2.051, "bader_charge_e": 2.31}, "N": {"coordination": 3.9, "bond_A": 1.896, "bader_charge_e": -2.46}}}, "gap_eV": {"r²SCAN+rVV10": 3.84, "HSE06": 4.65}}}, "changes": {"from": "AlN, stress-free", "the barrier to uniform reversal by the layered hexagonal structure, in meV per formula unit": {"r²SCAN+rVV10": -36.5, "r²SCAN": -36.5, "PBEsol": -36.5, "LDA": -37.7, "HSE06": -37.3, "methods_agree_on_the_sign": "yes"}, "the barrier on the lowest free path found, in meV per formula unit": {"r²SCAN+rVV10": -9.1, "r²SCAN": -9.2, "PBEsol": -8.3, "LDA": -8.5, "HSE06": -9.0, "methods_agree_on_the_sign": "yes"}, "the polarisation that reverses by the layered hexagonal structure, in μC/cm²": {"r²SCAN+rVV10": -4.9, "r²SCAN": -4.8, "PBEsol": -4.9, "LDA": -5.2, "methods_agree_on_the_sign": "yes"}}, "r²SCAN+rVV10_structure_at_the_top_by_the_layered_hexagonal_structure": {"cell_A": [[9.882, 0.0, 0.0], [0.0, 11.411, 0.0], [0.0, 0.0, 8.58]], "fractional_positions": {"Al": "0.0013 0.0003 0.9650; 0.1673 0.2474 0.9643; 0.9999 0.1670 0.2107; 0.1630 0.4152 0.2027; 0.9983 0.0011 0.4616; 0.1627 0.2483 0.4622; 0.0002 0.1661 0.7159; 0.1604 0.4143 0.7242; 0.9969 0.5004 0.9646; 0.1637 0.7542 0.9636; 0.0036 0.6665 0.2121; 0.1666 0.9186 0.2175; 0.9955 0.4992 0.4619; 0.1625 0.7530 0.4627; 0.0026 0.6648 0.7146; 0.1649 0.9184 0.7085; 0.3315 0.0010 0.9655; 0.4998 0.2447 0.9581; 0.3329 0.1672 0.2178; 0.5024 0.4096 0.2067; 0.5027 0.2457 0.4679; 0.3319 0.1649 0.7081; 0.3336 0.5000 0.9575; 0.4992 0.7551 0.9526; 0.3293 0.6701 0.2028; 0.4965 0.9216 0.2168; 0.4988 0.7565 0.4750; 0.3290 0.6719 0.7236; 0.5003 0.9223 0.7098; 0.6671 0.9993 0.9662; 0.8326 0.2481 0.9630; 0.6672 0.1658 0.2135; 0.8346 0.4112 0.2133; 0.6700 0.9992 0.4607; 0.8343 0.2473 0.4637; 0.6681 0.1629 0.7133; 0.8375 0.4141 0.7134; 0.6688 0.4971 0.9483; 0.8372 0.7528 0.9524; 0.8367 0.9202 0.2124; 0.6720 0.4952 0.4786; 0.8396 0.7538 0.4749; 0.6691 0.6683 0.7102; 0.8349 0.9205 0.7141", "Mg": "0.3316 0.0012 0.4630; 0.5026 0.4109 0.7221", "Zr": "0.3328 0.4992 0.4711; 0.6672 0.6663 0.2196", "N": "0.9998 0.0028 0.2258; 0.1641 0.2517 0.2256; 0.9993 0.1653 0.4795; 0.1524 0.4116 0.4814; 0.0000 0.0013 0.7311; 0.1654 0.2493 0.7311; 0.9993 0.1669 0.9772; 0.1649 0.4166 0.9759; 0.9986 0.5002 0.2249; 0.1662 0.7493 0.2256; 0.0013 0.6636 0.4796; 0.1541 0.9130 0.4756; 0.9985 0.5000 0.7319; 0.1636 0.7525 0.7311; 0.9986 0.6670 0.9772; 0.1646 0.9170 0.9816; 0.3316 0.0017 0.2200; 0.5012 0.2468 0.2289; 0.3309 0.1787 0.4759; 0.5112 0.4108 0.4745; 0.3308 0.9991 0.7347; 0.5012 0.2355 0.7280; 0.3324 0.1680 0.9812; 0.5019 0.4158 0.9797; 0.3323 0.5011 0.2198; 0.4881 0.7553 0.2322; 0.3317 0.6790 0.4836; 0.5110 0.9164 0.4788; 0.3221 0.5053 0.7330; 0.5005 0.7518 0.7255; 0.3340 0.6696 0.9732; 0.5007 0.9171 0.9789; 0.6683 0.9986 0.2249; 0.8345 0.2477 0.2284; 0.6700 0.1638 0.4765; 0.8360 0.4134 0.4779; 0.6693 0.9988 0.7322; 0.8333 0.2490 0.7284; 0.6682 0.1654 0.9803; 0.8325 0.4150 0.9791; 0.6684 0.4887 0.2338; 0.8460 0.7560 0.2344; 0.6678 0.6671 0.4829; 0.8346 0.9184 0.4790; 0.6791 0.5046 0.7239; 0.8364 0.7522 0.7228; 0.6679 0.6680 0.9702; 0.8347 0.9155 0.9780"}}, "run_times": ["one route's r²SCAN+rVV10 relaxations and elastic bands in our DFT code, with starts and steps from PET-MAD (96 atoms): 665 s on 8 vCPUs (AMD EPYC).", "a search for paths with PET-MAD, and its r²SCAN+rVV10 saddles in our DFT code, 2 runs (96 atoms): 2,767 to 5,197 s each on 16 vCPUs (AMD EPYC).", "r²SCAN+rVV10 single points in our DFT code, with a search for lower electronic states and Bader charges (96 atoms): 699 s on 16 vCPUs (Intel Xeon).", "the phases, bands and saddle relaxed again in r²SCAN, in our DFT code, with steps from PET-MAD (96 atoms): 526 s on 8 vCPUs (AMD EPYC).", "r²SCAN single points in our DFT code, with a search for lower electronic states (96 atoms): 95 s on 16 vCPUs (AMD EPYC).", "the phases, bands and saddle relaxed again in PBEsol, in our DFT code, with steps from PET-MAD (96 atoms): 533 s on 8 vCPUs (AMD EPYC).", "PBEsol single points in our DFT code, with a search for lower electronic states (96 atoms): 48 s on 16 vCPUs (AMD EPYC).", "the phases, bands and saddle relaxed again in LDA, in our DFT code, with steps from PET-MAD (96 atoms): 301 s on 8 vCPUs (AMD EPYC).", "LDA single points in our DFT code, with a search for lower electronic states (96 atoms): 57 s on 16 vCPUs (Intel Xeon).", "HSE06 single points in our DFT code, with a search for lower electronic states (96 atoms): 28 s on one H200.", "r²SCAN+rVV10 single points in our DFT code, with a search for lower electronic states and Berry phases (96 atoms): 212 s on 16 vCPUs (AMD EPYC).", "r²SCAN single points in our DFT code, with a search for lower electronic states and Berry phases (96 atoms): 262 s on 16 vCPUs (AMD EPYC).", "PBEsol single points in our DFT code, with a search for lower electronic states and Berry phases (96 atoms): 56 s on 16 vCPUs (Intel Xeon).", "LDA single points in our DFT code, with a search for lower electronic states and Berry phases (96 atoms): 66 s on 16 vCPUs (AMD EPYC)."]}